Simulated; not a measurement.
{"formula": "Ca2ZnGa2", "space_group": "C2/m", "property": "optical response and colour of a metal", "method": {"name": "r²SCAN", "program": "dft", "known_error": "In our tests on 21 metals, its reflectance near 633 nm missed the measured one by 4 percentage points in the median, but by 19 to 28 in copper, TiN and AuAl₂, and in an earlier test by 38 in VN."}, "notes": ["The spectrum is that of independent particles, without local fields or spin–orbit coupling. The free electrons' damping isn't calculated, but taken as 0.1 eV. The transitions between bands are smeared by 0.1 eV, and their lifetimes, which would smooth peaks and dips, are left out.", "A reflectance is a flat surface's at normal incidence, and the colour is that of its mirror reflection in daylight. They and ε are means over polarisations. The film is free-standing and has that mean ε, and the sunlight is AM1.5G. The sphere is far smaller than the wavelength, and a value for a range is a mean over photon energy. The dip is the lowest clear local minimum from 390 to 750 nm, and its place is only rough.", "The lowest plasmon is taken as the first energy at which ε₁ rises through zero with an ε₂ under 2, or under 5 if that zero is sharp. The strongest peak of energy loss can lie far higher. Over 8 eV ε₁ often grazes zero, so the plasmon can be many eV wide, and another zero could have counted. Its energy hasn't been tested against measurement."], "structure": {"cell": {"a": 10.832, "b": 4.426, "c": 10.829, "beta": 118.22}, "sites": [["Ca", "4i", 0.0149, 0, 0.3339], ["Ca", "4i", 0.1917, 0, 0.1072], ["Zn", "4i", 0.2748, 0, 0.6498], ["Ga", "4i", 0.3595, 0, 0.4378], ["Ga", "4i", 0.4879, 0, 0.1147]], "relaxed_in": "r²SCAN", "starting_structure": "a calculated one from the Alexandria database"}, "values": {"unscreened_plasma_energy_of_free_electrons_eV": 3.69, "least_unscreened_plasma_energy_over_polarisations_eV": 3.04, "polarisation_of_plasmon_and_onset": "in the direction in which the crystal conducts best", "lowest_plasmon_eV": 12.51, "interband_onset_eV": null, "reflectance_percent": {"450 nm": 51, "550 nm": 56, "633 nm": 58, "650 nm": 58}, "permittivity_at_633_nm": {"ε1": -4.6, "ε2": 18}, "dip_in_reflectance": {"wavelength_nm": 420, "reflectance_percent": 48}, "interband_ε2": {"0.5 eV": 47, "0.75 eV": 29, "1 eV": 22, "1.25 eV": 23, "1.5 eV": 23, "2 eV": 17, "3 eV": 10, "5 eV": 5.2}, "plasmonic_quality_−ε1/ε2_at_633_nm": 0.26, "colour_CIELAB": {"L*": 80, "a*": -2, "b*": 5, "C*": 5}, "sunlight_absorbed_by_an_opaque_piece_percent": 41, "daylight_through_a_10_nm_film_percent": 27, "width_of_hyperbolic_range_eV": 0.0, "absorption_of_a_small_sphere_in_water_um2_per_um3": {"400 to 700 nm": 21, "700 to 1350 nm": 6.1}, "mean_interband_ε2_from_800_to_2500_nm": 27}, "ground_state": {"method": "r²SCAN", "program": "dft", "energy_above_hull_meV_per_atom": 20, "magnetic_order": "none"}, "notes_on_the_results": {"notes": ["The free electrons' plasma energy is 3.69 eV (4.3 along b, 3.6 at 55° from c and 3.0 at 27° from a). The plasmon is given for light polarised in the direction in which the crystal conducts best. With the transitions between bands, the lowest plasmon lies at 12.51 eV, where that polarisation's ε₁ rises through zero and ε₂, with the free electrons' part, is 0.24.", "For light polarised in the direction in which the crystal conducts best, the ε₂ of the transitions between bands is already over 1 at 0.3 eV, the lowest energy that is looked at, so no onset is given. A clear window, in which it stays under 1 just above the plasmon, is looked for only where the plasmon lies under 5 eV.", "At 633 nm, depending on the polarisation, the reflectance runs from 56 to 61%, a contrast of 5 points.", "The absorption of a small sphere of it in water has no strong, clear peak between 0.5 and 5 eV, but rises to 96 μm² per μm³ by 5 eV. The sphere's plasmon needs ε₁ near −3.5 and a small ε₂.", "From 0.57 eV to 1.68 eV, ε₁ is negative for one polarisation and positive for another, and that is the widest of several such stretches. But to count as hyperbolic it has to be larger in size than ε₂ in both, and no such range is 0.05 eV wide. Within that stretch it comes nearest at 1.04 eV, where ε is −11 + 16i along b and 6.5 + 29i at 4° from a."]}, "run_times": {"this_property": ["r²SCAN single point with independent-particle optics (10 atoms, 288 k-points, 144-point k-mesh for the optics, 145 bands, k·p interpolation between the k-points): 53 s on 16 vCPUs (AMD EPYC)."]}}